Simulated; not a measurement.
{"formula": "Ru2InSi", "space_group": "P4/mmm", "property": "orbital make-up of the electronic states", "method": {"name": "r²SCAN, with Löwdin's projections of the states", "program": "our DFT code", "known_error": "In our tests on 61 crystals, our DFT code and VASP agreed within 0.05 eV on a centre and 1 point on a share nine times in ten, but another choice of orbitals often changes a share by 10 to 60% of itself, and typically moves a centre by 0.1 eV, or by 0.3 for an early metal's d and 0.7 for a metal's p."}, "notes": ["Our DFT code projects the states on free atoms' orbitals, made orthogonal by Löwdin's method, and our own script averages over energy, so counts and shares are approximate.", "A shell's centre is the mean energy of the middle 80% of its filled states, over all its element's atoms, and its marks are the means around their 10% and 90% points. Its count includes its share of the bonds, so a formally empty shell has one too.", "Energies are from the Fermi level, and states are counted down to −12 eV, or −17 for In 5s, In 5p and Si 3p. A shell may have gaps between its marks, so its centre is a mean and needn't be a level. Weight in a distant band can pull a mark far out, and the centre too.", "Densities of states are of both spins, and are converged to about 5%, except beside narrow peaks and in dips. Those at the Fermi level are averaged over about 0.1 eV, so beside a steep edge they take in its tail.", "The rest of the states lies in shells that aren't named, such as most elements' outer s, or in no orbital, as between the atoms. Most metals' empty p shells aren't projected on, so their neighbours' counts and shares take in part of that weight.", "These states are calculated without spin–orbit coupling, which would split In 5p."], "values": {"filled_shells": {"Ru 4d": {"electrons_per_atom": 7.6, "centre_eV": -2.33, "lower_mark_eV": -5.4, "upper_mark_eV": -0.4}, "In 5s": {"electrons_per_atom": 0.9, "centre_eV": -7.04, "lower_mark_eV": -9.4, "upper_mark_eV": -4.0}, "In 5p": {"electrons_per_atom": 2.0, "centre_eV": -4.14, "lower_mark_eV": -8.4, "upper_mark_eV": -1.1}, "Si 3p": {"electrons_per_atom": 2.5, "centre_eV": -4.5, "lower_mark_eV": -7.7, "upper_mark_eV": -1.6}}, "states_at_the_fermi_level_per_eV_per_atom": 0.53, "mean_states_per_eV_per_atom_in_ranges_from_the_fermi_level": {"−1.5 to 0 eV": 1.02, "−0.3 to 0 eV": 0.99, "0 to 0.3 eV": 0.31, "0 to 1.5 eV": 0.33}, "shares_at_the_fermi_level_percent": {"Ru 4d": 85, "In 5p": 5, "Si 3p": 4, "the rest": 5}, "states_at_the_fermi_level_per_eV_per_atom_of_its_element": {"Ru 4d": 0.91, "In 5s": 0.01, "In 5p": 0.12, "Si 3p": 0.09}}, "structure": {"cell": {"a": 2.98, "c": 6.47}, "sites": [["Ru", "2g", 0, 0, 0.2875], ["In", "1c", 0.5, 0.5, 0], ["Si", "1d", 0.5, 0.5, 0.5]], "relaxed_in": "r²SCAN", "starting_structure": "a calculated one from the Alexandria database"}, "ground_state": {"method": "r²SCAN", "program": "our DFT code", "energy_above_hull_meV_per_atom": 62, "magnetic_order": "none"}, "notes_on_the_results": {"notes": ["Within 1.5 eV of the Fermi level the density of states, per eV and atom and averaged over about 0.1 eV, is highest (1.21) at −1.10 eV. It stays above half of that from −1.53 to −0.03 eV, which reaches beyond those 1.5 eV. Within 1.5 eV of the Fermi level it is lowest (0.25) at +0.55 eV."]}, "run_times": {"this_property": ["Our DFT code, r²SCAN single point with density of states (4 atoms, 864 k-points, 4,840-point k-mesh for the density of states): 66 s on 4 vCPUs (Intel Xeon)."]}}